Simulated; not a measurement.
{"formula": "ScInO3", "space_group": "P6_3/mmc", "property": "lattice thermal conductivity", "of": {"temperature_K": 600}, "method": {"name": "the phonons' Boltzmann equation with three-phonon, four-phonon and isotope scattering, and wave-like tunnelling between branches, on forces from r²SCAN", "program": "The DFT code, phono3py 4.13 and FourPhonon 1.3, with our own scripts for the force constants", "known_error": "In our test of r²SCAN near 300 K on 7 crystals with such strongly damped phonons, it was typically a factor of 1.4 from the measured value, and mostly too low."}, "notes": ["The crystal is taken as perfectly ordered, and any mixing of its elements on one kind of site, as in a solid solution, would usually lower the conductivity, and greatly if their masses differ widely.", "The conductivity is a mean over directions, for the perfect lattice as it is at 0 K, whether or not that survives to this temperature.", "The force constants were fitted to the forces in 68 randomly displaced supercells, with Born charges found by perturbation theory with r²SCAN.", "The strongest bonds set the cubic forces' share, which says little of a loosely held atom.", "The carriers' medians are weighted by the heat that each mode carries, and that of the free path needn't be the product of the other two. These medians follow whichever modes still carry the heat, so more scattering can raise them.", "Branches are counted from the lowest at each wavevector.", "The phonons' mesh has 1,125 wavevectors, and a listed mode's share of the heat is that of all its equivalent wavevectors together. The modes nearest Γ also stand for the longer waves that the mesh misses, so their shares, and those of the lowest frequencies, depend on the mesh.", "Tunnelling between branches is in the conductivity, and is left out of the shares of the heat and of the medians.", "An element's sites are numbered in the order in which the structure lists them.", "Wavevectors q are in the reciprocal axes of the conventional cell.", "The remaining notes are on the crystal's structure and ground state.", "The gap in r²SCAN is typically 20 to 30% too narrow, by our tests."], "caution": "Some of these results are doubtful; see the notes after them.", "values": {"conductivity_W_per_m_K": 6.2, "conductivity_by_axis_W_per_m_K": {"a": 6.7, "b": 6.7, "c": 5.2}, "isotopically_pure_conductivity_W_per_m_K": 6.2, "conductivity_in_100_nm_grains_W_per_m_K": 4.9, "conductivity_by_axis_within_one_100_nm_grain_W_per_m_K": {"a": 5.6, "b": 5.6, "c": 3.5}, "frequency_below_which_heat_is_carried_in_100_nm_grains_cm-1": {"50%": 139, "90%": 354}, "percent_of_heat_by_the_lowest_three_branches_in_100_nm_grains": 35, "lattice_thermal_diffusivity_mm2_per_s": 2.1, "isochoric_heat_capacity_MJ_per_m3_K": 3.02, "heat_carriers": {"median_free_path_nm": 8.7, "median_speed_km_per_s": 3.4, "median_lifetime_ps": 2.3, "percent_of_heat_capacity_that_carries_half_the_heat": 2.3}, "frequency_below_which_heat_is_carried_cm-1": {"50%": 102, "90%": 311}, "percent_of_heat_by_frequency_cm-1": {"0 to 50": 24, "50 to 100": 25, "100 to 150": 13, "150 to 200": 15, "200 to 250": 9, "250 to 300": 4, "300 to 350": 3, "350 to 400": 2, "400 to 450": 2, "over 450": 4}, "percent_of_heat_by_branch": {"1": 15, "2": 18, "3": 14, "4": 5, "5": 6, "6": 4, "7 to 30": 37}, "modes_that_carry_the_most_heat": [{"branch": 2, "at": "q = (1/15, 0, 0)", "equivalent_wavevectors": 6, "frequency_cm-1": 27, "speed_km_per_s": 3.4, "lifetime_ps": 56, "percent_of_heat": 4.0}, {"branch": 3, "at": "q = (1/15, 0, 1/5)", "equivalent_wavevectors": 12, "frequency_cm-1": 62, "speed_km_per_s": 6.2, "lifetime_ps": 10, "percent_of_heat": 4.0}, {"branch": 3, "at": "q = (1/15, 0, 0)", "equivalent_wavevectors": 6, "frequency_cm-1": 53, "speed_km_per_s": 6.6, "lifetime_ps": 14, "percent_of_heat": 3.5}, {"branch": 2, "at": "q = (1/15, 0, 1/5)", "equivalent_wavevectors": 12, "frequency_cm-1": 36, "speed_km_per_s": 3.7, "lifetime_ps": 24, "percent_of_heat": 3.3}, {"branch": 1, "at": "q = (1/15, 0, 1/5)", "equivalent_wavevectors": 12, "frequency_cm-1": 29, "speed_km_per_s": 3.2, "lifetime_ps": 24, "percent_of_heat": 2.5}, {"branch": 2, "at": "q = (0, 0, 1/5)", "equivalent_wavevectors": 2, "frequency_cm-1": 19, "speed_km_per_s": 3.5, "lifetime_ps": 140, "percent_of_heat": 2.4}, {"branch": 1, "at": "q = (0, 0, 1/5)", "equivalent_wavevectors": 2, "frequency_cm-1": 19, "speed_km_per_s": 3.5, "lifetime_ps": 140, "percent_of_heat": 2.4}, {"branch": 3, "at": "q = (0, 0, 1/5)", "equivalent_wavevectors": 2, "frequency_cm-1": 37, "speed_km_per_s": 6.9, "lifetime_ps": 33, "percent_of_heat": 2.2}], "heat_capacity_weighted_anharmonic_linewidth_percent_of_frequency": 4.7, "cubic_forces_at_classical_thermal_displacements_percent_of_harmonic": 23, "four_phonon_percent_of_heat_carrying_phonons_scattering": 9, "tunnelling_percent_of_conductivity": 9}, "structure": {"cell": {"a": 3.434, "c": 12.532}, "sites": [["Sc", "2c", "1/3", "2/3", 0.25], ["In", "2a", 0, 0, 0], ["O", "2b", 0, 0, 0.25], ["O", "4f", "1/3", "2/3", 0.0814]], "relaxed_in": "r²SCAN", "starting_structure": "a calculated one from the Alexandria database"}, "ground_state": {"method": "r²SCAN", "program": "dft", "energy_above_hull_meV_per_atom": 89, "magnetic_order": "none"}, "notes_on_the_results": {"notes": ["The conductivity would be 9% higher without four-phonon scattering, and unchanged in the relaxation-time approximation.", "Our own correction for the longest sound waves, which phono3py's mesh samples poorly, gives 9% of the conductivity.", "The grains' walls are taken to scatter every phonon. The conductivity in grains includes 0.55 W/(m K) of tunnelling, which was calculated again with the walls' scattering added to the modes' widths. The values by axis within one grain include tunnelling.", "Tunnelling isn't calculated again for the mean values without four-phonon scattering and with one isotope of each element, but is held at 0.55 W/(m K).", "By the fitted force constants, the lowest optical mode at Γ is 72 cm⁻¹, moving the atoms mostly perpendicular to c, with 85% of its kinetic energy on In and 15% on O (15% on O2); and the lowest mode of the waves that double the cell, at A, is 45 cm⁻¹, moving the atoms mostly perpendicular to c, with 61% of its kinetic energy on In, 21% on O (14% on O2) and 18% on Sc. A mode can be low because its atoms are heavy, so these shares needn't show which atom is held most loosely.", "At 600 K its phonons are strongly damped. Heat then also shifts their frequencies, which is left out, and can change the value by a third or more.", "A separate calculation of its harmonic spectrum, by frozen waves, found no imaginary mode at its own wavevectors.", "The remaining notes are on the crystal's structure and ground state.", "Another structure of this formula, one from OQMD in space group R-3, lies 52 meV per atom below the crystal."]}, "run_times": {"this_property": ["Drawing of randomly displaced supercells: 1 s on 4 vCPUs (AMD EPYC).", "r²SCAN single point, 70 runs: from 7 s (30 atoms, 4 k-points) to 18 s (50 atoms, 4 k-points) on 4 vCPUs (AMD EPYC), summing to 16 min.", "r²SCAN single point, 2 runs (50 atoms, 12 k-points): 9 to 10 s each on 16 vCPUs (AMD EPYC).", "r²SCAN DFPT permittivity and Born charges with their ground state (10 atoms, 192 k-points, further k-points of its own for the field's response): 9 s on 16 vCPUs (AMD EPYC).", "phono3py and FourPhonon, phonon Boltzmann transport with three-phonon scattering and randomly sampled four-phonon processes, after a fit of force constants to given forces (10 atoms, 1,125 three-phonon q-points): 2.7 min on 16 vCPUs (Intel Xeon).", "Together these used 1.9 vCPU-hours."]}}